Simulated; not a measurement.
{"formula": "CaZn6Ga2", "space_group": "P4/mmm", "property": "optical response and colour of a metal", "method": {"name": "r²SCAN", "program": "dft", "known_error": "In our tests on 21 metals, its reflectance near 633 nm missed the measured one by 4 percentage points in the median, but by 19 to 28 in copper, TiN and AuAl₂, and in an earlier test by 38 in VN."}, "notes": ["The spectrum is that of independent particles, without local fields or spin–orbit coupling. The free electrons' damping isn't calculated, but taken as 0.1 eV. The transitions between bands are smeared by 0.1 eV, and their lifetimes, which would smooth peaks and dips, are left out.", "A reflectance is a flat surface's at normal incidence, and the colour is that of its mirror reflection in daylight. They and ε are means over polarisations. The film is free-standing and has that mean ε, and the sunlight is AM1.5G. The sphere is far smaller than the wavelength, and a value for a range is a mean over photon energy. The dip is the lowest clear local minimum from 390 to 750 nm, and its place is only rough.", "The lowest plasmon is taken as the first energy at which ε₁ rises through zero with an ε₂ under 2, or under 5 if that zero is sharp. The strongest peak of energy loss can lie far higher. Over 8 eV ε₁ often grazes zero, so the plasmon can be many eV wide, and another zero could have counted. Its energy hasn't been tested against measurement."], "structure": {"cell": {"a": 4.132, "c": 8.797}, "sites": [["Ca", "1a", 0, 0, 0], ["Zn", "1b", 0, 0, 0.5], ["Zn", "1d", 0.5, 0.5, 0.5], ["Zn", "4i", 0, 0.5, 0.3047], ["Ga", "2h", 0.5, 0.5, 0.1413]], "relaxed_in": "r²SCAN", "starting_structure": "a calculated one from the Alexandria database"}, "values": {"unscreened_plasma_energy_of_free_electrons_eV": 6.73, "least_unscreened_plasma_energy_over_polarisations_eV": 6.48, "polarisation_of_plasmon_and_onset": "none, as they are those of the mean ε", "lowest_plasmon_eV": 12.82, "interband_onset_eV": null, "reflectance_percent": {"450 nm": 69, "550 nm": 64, "633 nm": 65, "650 nm": 65}, "permittivity_at_633_nm": {"ε1": -8.9, "ε2": 31}, "dip_in_reflectance": {"wavelength_nm": 740, "reflectance_percent": 64}, "interband_ε2": {"0.5 eV": 28, "0.75 eV": 38, "1 eV": 39, "1.25 eV": 33, "1.5 eV": 32, "2 eV": 29, "3 eV": 19, "5 eV": 3.1}, "plasmonic_quality_−ε1/ε2_at_633_nm": 0.29, "colour_CIELAB": {"L*": 85, "a*": 1, "b*": -3, "C*": 3}, "sunlight_absorbed_by_an_opaque_piece_percent": 31, "daylight_through_a_10_nm_film_percent": 14, "width_of_hyperbolic_range_eV": 0.0, "absorption_of_a_small_sphere_in_water_um2_per_um3": {"400 to 700 nm": 9.0, "700 to 1350 nm": 4.1}, "mean_interband_ε2_from_800_to_2500_nm": 35}, "ground_state": {"method": "r²SCAN", "program": "dft", "energy_above_hull_meV_per_atom": 67, "magnetic_order": "none"}, "notes_on_the_results": {"notes": ["The free electrons' plasma energy is 6.73 eV (6.5 across c and 7.2 along c). With the transitions between bands, the lowest plasmon lies at 12.82 eV, where the mean ε₁ rises through zero and ε₂, with the free electrons' part, is 0.55.", "Up to 8 eV, the mean ε₂ of the transitions between bands has a local peak of 40 at 0.9 eV. It is already over 1 at 0.3 eV, the lowest energy that is looked at, so no onset is given. A clear window, in which it stays under 1 just above the plasmon, is looked for only where the plasmon lies under 5 eV.", "At 633 nm, by axis, ε is −1.8 + 28i across c and −23 + 37i along c. Depending on the polarisation, it reflects 60% across c and 75% along c, a contrast of 15 points.", "The absorption of a small sphere of it in water has no strong, clear peak between 0.5 and 5 eV, but rises to 66 μm² per μm³ by 5 eV. The sphere's plasmon needs ε₁ near −3.5 and a small ε₂.", "From 2.19 eV to 2.35 eV, ε₁ is negative for one polarisation and positive for another. But to count as hyperbolic it has to be larger in size than ε₂ in both, and no such range is 0.05 eV wide. Within that stretch it comes nearest at 2.28 eV, where ε is 1.4 + 29i across c and −21 + 21i along c."]}, "run_times": {"this_property": ["r²SCAN single point with independent-particle optics (9 atoms, 384 k-points, 192-point k-mesh for the optics, 107 bands, k·p interpolation between the k-points): 70 s on 4 vCPUs (AMD EPYC)."]}}